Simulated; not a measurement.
{"series": "Pairs of Be on a site of Ga with a defect on a site of Sb in zinc-blende GaSb, at the charge 0", "what_changes": "the partner", "about": "These values are gathered from the members' own records, and the series may have further members that aren't given here. A pair of members is compared in the methods that have both. The methods disagree on it if two put it in opposite orders, each by more than any stated margin, and it's otherwise too close to tell if one is within that margin. Signs are counted likewise. A percentage is null where the mean size is within the margin. Agreement between methods doesn't show that they're right.", "quantities": [{"quantity": "the relaxation volume, in Å³", "methods_and_checks": ["Plane-wave PAW DFT, from supercells' stresses, with each method on its own lattice. Against measurements, and as a share of their mean size, HSE06 missed the volumes of 12 dopants in Si, Ge, GaAs and diamond by 20% on average, the pressure shifts of 16 levels in Si, Ge, GaAs and InP by 19%, and the traceless dipoles of 6 defects in Si and diamond by 26%, with every clear sign right. Most of those levels' shifts are largely the band's own. No other host was checked, and so no oxide or nitride."], "members": [{"member": "Te on a site of Sb", "HSE06": -12.5, "DD-r²SCAN": -11.3, "r²SCAN": -11.5}, {"member": "a vacancy of Sb", "HSE06": -25.2, "DD-r²SCAN": -25.1, "r²SCAN": -25.7}], "agreement": {"margin": 0.7, "all methods": {"on_each_member's_sign": {"agree": 2, "disagree": 0}, "on_each_pair's_order": {"agree": 1, "disagree": 0}}, "DD-r²SCAN against HSE06": {"on_each_member's_sign": {"agree": 2, "disagree": 0}, "on_each_pair's_order": {"agree": 1, "disagree": 0}, "mean_difference": 0.65, "mean_absolute_difference_as_percent_of_the_mean_size": 3.4, "mean_absolute_difference_in_changes_between_members_as_percent_of_their_mean_size": 8.7}, "r²SCAN against HSE06": {"on_each_member's_sign": {"agree": 2, "disagree": 0}, "on_each_pair's_order": {"agree": 1, "disagree": 0}, "mean_difference": 0.25, "mean_absolute_difference_as_percent_of_the_mean_size": 4.0, "mean_absolute_difference_in_changes_between_members_as_percent_of_their_mean_size": 11.8}}}]}